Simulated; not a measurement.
{"formula": "Cu2Nb8O21", "space_group": "C2/m", "property": "Seebeck coefficient against doping and temperature", "of": {"carriers": "electrons"}, "method": {"name": "Boltzmann equation at a constant relaxation time, on r²SCAN's bands with spin–orbit coupling", "program": "The DFT code and BoltzTraP2 26.3.1", "known_error": "In our only tests with gaps over 1 eV in r²SCAN, on three oxides and TiCoSb, whose gaps reach 2.2 eV, it fell short of all 14 measured coefficients, typically by a third. Our checks add no k-points between the lines that a note describes, so a value can occasionally be off by several times what they show, above all where many bands cross near an edge, as in a supercell."}, "notes": ["Each mass is that of one parabolic band with as many electrons and the same conductivity or Seebeck coefficient. Those are of the electrons alone, and count the undoped crystal's own among them.", "The values without an axis are for grains of all orientations side by side. In so low a symmetry the axes are the conductivity's principal ones, which are found anew at each doping and temperature.", "While one sign of carrier conducts, the coefficient depends on how the relaxation time changes with energy, and not on its length. The second set of values has scattering in proportion to the density of states, which in doped crystals missed measurements by more, nearly always falling short, and sometimes had the wrong sign.", "The highest power factor is sought among the dopings of 10¹⁷ to 10²¹ per cm³ that give the coefficient the carriers' own sign, and leave the Fermi level within 0.5 eV of the gap.", "Doping only moves the Fermi level in the static crystal's bands, which is crude at 10²¹ per cm³. Phonon drag and polarons are left out, and whether the crystal can be so doped or so heated isn't calculated.", "The remaining notes are on the crystal's structure and ground state.", "r²SCAN binds monovalent Cu in oxides too weakly against divalent Cu and the metal, by about 0.1 eV for each Cu atom in our test against measurement. So it makes Cu₂O unstable against CuO and Cu, though the real one is stable.", "r²SCAN puts Cu's and Ag's filled d levels too high, so such a compound's gap is typically 0.8 to 1.5 eV too narrow, and can close."], "caution": "Some of these results are doubtful; see the notes after them.", "structure": {"cell": {"a": 10.575, "b": 6.433, "c": 10.192, "beta": 100.25}, "sites": [["Cu", "4g", 0, 0.2497, 0], ["Nb", "4i", 0.0015, 0, 0.6857], ["Nb", "4i", 0.2445, 0, 0.9353], ["Nb", "4i", 0.3008, 0, 0.2725], ["Nb", "4i", 0.3797, 0, 0.666], ["O", "2c", 0, 0, 0.5], ["O", "4i", 0.0508, 0, 0.8899], ["O", "4i", 0.2028, 0, 0.7248], ["O", "4i", 0.3368, 0, 0.4898], ["O", "4i", 0.4119, 0, 0.8909], ["O", "8j", 0.046, 0.3144, 0.688], ["O", "8j", 0.1579, 0.1838, 0.3129], ["O", "8j", 0.2297, 0.3197, 0.8927]], "relaxed_in": "r²SCAN", "starting_structure": "a measured one from the Crystallography Open Database"}, "values": {"net_doping_per_cm3": [1e+18, 1e+19, 1e+20, 1e+21], "seebeck_coefficient_microvolt_per_K": {"300 K": [-656, -458, -262, -79], "600 K": [-718, -522, -324, -129], "900 K": [-414, -524, -363, -167]}, "seebeck_coefficient_with_scattering_by_density_of_states_microvolt_per_K": {"300 K": [-610, -412, -218, -45], "600 K": [-681, -484, -286, -91], "900 K": [-513, -507, -327, -130]}, "seebeck_coefficient_by_axis_microvolt_per_K": {"best conducting": {"300 K": [-657, -458, -262, -75], "600 K": [-716, -519, -321, -124], "900 K": [-599, -544, -358, -160]}, "second": {"300 K": [-644, -446, -250, -77], "600 K": [-712, -517, -319, -126], "900 K": [-389, -520, -363, -169]}, "third": {"300 K": [-679, -481, -284, -95], "600 K": [-731, -540, -342, -145], "900 K": [-118, -479, -378, -183]}}, "conductivity_over_relaxation_time_1e18_per_ohm_m_s": {"300 K": [0.013, 0.13, 1.3, 9.9], "600 K": [0.0087, 0.087, 0.85, 6.8], "900 K": [0.025, 0.065, 0.57, 4.8]}, "conductivity_over_relaxation_time_by_axis_1e18_per_ohm_m_s": {"best conducting": {"300 K": [0.022, 0.22, 2.1, 17], "600 K": [0.014, 0.14, 1.4, 11], "900 K": [0.035, 0.1, 0.93, 7.7]}, "second": {"300 K": [0.011, 0.11, 1.1, 7.6], "600 K": [0.007, 0.07, 0.68, 5.3], "900 K": [0.02, 0.051, 0.45, 3.8]}, "third": {"300 K": [0.0059, 0.059, 0.6, 5.5], "600 K": [0.0047, 0.047, 0.46, 4.0], "900 K": [0.02, 0.04, 0.34, 3.0]}}, "undoped_seebeck_coefficient_microvolt_per_K": {"600 K": -551, "900 K": -358}, "undoped_seebeck_coefficient_with_scattering_by_density_of_states_microvolt_per_K": {"600 K": -776, "900 K": -492}, "undoped_seebeck_coefficient_by_axis_microvolt_per_K": {"best conducting": {"600 K": -863, "900 K": -596}, "second": {"600 K": -521, "900 K": -21}, "third": {"600 K": -43, "900 K": -327}}, "undoped_conductivity_over_relaxation_time_1e18_per_ohm_m_s": {"600 K": 0.00071, "900 K": 0.023}, "undoped_conductivity_over_relaxation_time_by_axis_1e18_per_ohm_m_s": {"best conducting": {"600 K": 0.00098, "900 K": 0.03}, "second": {"600 K": 0.00058, "900 K": 0.02}, "third": {"600 K": 0.00057, "900 K": 0.019}}, "undoped_carriers_of_each_sign_per_cm3": {"600 K": 6.5e+16, "900 K": 3e+18}, "fermi_level_above_the_conduction_band_bottom_eV": {"300 K": [-0.14, -0.08, -0.01, 0.08], "600 K": [-0.33, -0.22, -0.09, 0.05], "900 K": [-0.46, -0.37, -0.2, 0.0]}, "conductivity_mass_in_electron_masses": {"300 K": [2.2, 2.2, 2.2, 2.8], "600 K": [3.2, 3.3, 3.3, 4.1], "900 K": [4.8, 4.8, 4.9, 5.8]}, "seebeck_mass_in_electron_masses": {"300 K": [3.5, 3.5, 3.5, 2.8], "600 K": [2.9, 2.9, 2.9, 2.5], "900 K": [2.6, 2.6, 2.6, 2.4]}, "highest_power_factor_over_relaxation_time_1e10_W_per_m_K2_s": {"300 K": 11, "600 K": 13, "900 K": 14}, "doping_at_that_power_factor_per_cm3": {"300 K": 3e+20, "600 K": 5e+20, "900 K": 7e+20}, "seebeck_coefficient_at_that_power_factor_microvolt_per_K": {"300 K": -174, "600 K": -190, "900 K": -196}, "gap_of_these_bands_eV": 1.03}, "ground_state": {"method": "r²SCAN", "program": "dft", "energy_above_hull_meV_per_atom": 12, "magnetic_order": "none"}, "notes_on_the_results": {"notes": ["The undoped crystal's own electrons and holes change the coefficient by 10 μV/K or more up to 10¹⁹ per cm³ at 900 K, and the second set's often at heavier doping and lower temperature too. Those values hang on the gap, and on giving electrons and holes the same relaxation time. r²SCAN usually makes a gap too narrow. HSE06 gives these bands a gap of 2.09 eV.", "The bands have a gap of 1.03 eV, against a gap of 1.04 eV without spin–orbit coupling.", "Within 0.3 eV of their bottom, the conduction bands have minima at a point near k = (1, 0.28, −0.5) (2 valleys), at the zone-boundary point k = (1, 0, 0) (one valley, 0.15 eV higher), at a point near k = (0.89, 0, 0.31) (2 valleys, 0.20 eV higher) and at the zone-boundary point k = (1, 0, −0.5) (one valley, 0.28 eV higher). Here k is in the reciprocal axes of the conventional cell. Valleys with a barrier of under 15 meV between them count as one. Where two bands cross, the interpolation can make the crossing look like a valley.", "The sums count the calculated bands' states within 1.2 eV of the band edges, with BoltzTraP2's limit on the Fermi function's argument (fd._FD_XMAX) set to 60. For the second set, our script finds the mean squared velocity at each energy in bins of 0.005 meV, on up to eight randomly shifted k-meshes.", "BoltzTraP2 interpolated the bands from 397 k-points that symmetry leaves distinct, and misses further points near the edges by about 1 meV. The crystal's lattice planes lie up to 10.0 Å apart, so each k-point near a band edge was put on a line of 12 across the zone, at right angles to those planes. As a check, the sums were repeated with lines of half as many, and with a Fourier series that is smoother from one line to the next, each time with other random shifts. That changes the given tables of Seebeck coefficients and conductivities by 2% or less, with a coefficient's size taken as at least 86 μV/K and at most 500.", "The undoped values hang on the gap, and the coefficient above all on the assumption that electrons and holes have the same relaxation time. At 600 K they hold only for a perfect crystal, since a real one's defects can outnumber so few carriers. At 300 K so few carriers cross the gap that they aren't given."]}, "run_times": {"this_property": ["r²SCAN+SOC single point with band energies, 5 runs (31 atoms, 30 k-points): from 35 s (bands at 34 k-points) to 2.6 min (bands at 131 k-points) on 16 vCPUs, summing to 7.8 min.", "BoltzTraP2, band interpolation and Boltzmann transport, 3 runs (31 atoms, 19 bands): from 15 s (397 irreducible k-points) to 20 s (202 irreducible k-points) on 4 vCPUs (AMD EPYC), summing to 55 s.", "BoltzTraP2, band interpolation and search for valleys (31 atoms, 19 bands, 141 irreducible k-points): 2 s on 4 vCPUs (AMD EPYC).", "Together these used 2.2 vCPU-hours."]}}